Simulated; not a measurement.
{"formula": "SrCmAtO6", "space_group": "P-31c", "property": "magnetic ground state among collinear orders", "method": {"name": "r²SCAN", "program": "dft", "known_error": "On compounds of Ce, Yb and the actinides in our tests, it told rightly whether a magnet has a net moment or is an antiferromagnet in 29 of 41, and gave moments to 30 of 43 that have no magnetic order."}, "notes": ["The moments are spins alone, and a site's is that within a sphere whose radius is about 0.4 of its atom's shortest bond.", "The values with spin–orbit coupling rest on a further run, with no atom moved and the spins started along c. All the others leave it out.", "Nearly all the compounds of At and Cm from which the hull is built are copies of like elements' compounds, so a missing competing phase is likelier than usual.", "Spin–orbit coupling, left out unless a result names it, is strong in At. In our r²SCAN tests it raised four astatides' formation energies by 0.2 eV per At atom, lowered KAtF₄'s by as much, and narrowed the astatides' gaps by up to 0.9 eV.", "A partly filled 5f shell has several states in r²SCAN, and a calculation can end in one that is up to 0.1 eV per atom above the lowest, with another gap and another ranking of the magnetic orders.", "The moments on curium are the spins alone, without the orbital moment, which opposes the spin and is usually as large or larger. The real moments on curium, and their order, may be quite different, or they may vanish.", "r²SCAN puts the filled 5f levels of curium too high and the empty ones too low, so the real gap may be much wider than r²SCAN's, as it was by 1.5 to 2 eV in our tests of three dioxides.", "The ground state's band edges weren't searched for again with spin–orbit coupling, so its gap with that may be too wide. The ground state's two gaps alone don't show whether spin–orbit coupling has inverted the bands.", "With spin–orbit coupling a gap in r²SCAN is usually too narrow, unless the bands are inverted, so it needn't be nearer the real one than the gap without."], "caution": "Some of these results are doubtful; see the notes after them.", "values": {"magnetic_order": "antiferromagnetic", "kind_of_order_is_decided_in_this_method": true, "net_moment_μB_per_formula_unit": 0.0, "site_moments_μB": {"Cm": [6.31, -6.31]}, "with_spin_orbit": {"sizes_of_spin_moments_μB": {"Cm": 6.1}}, "without_it_on_the_same_k_points": {"sizes_of_spin_moments_μB": {"Cm": 6.31}}, "list_of_orders": [{"order": "the ground state's order (spins opposed in 2/3 of the Cm–Cm pairs at 5.87 Å and 1/3 at 6.03 Å)", "energy_meV_per_magnetic_atom": -14.5}, {"order": "spins opposed in 2/3 of the Cm–Cm pairs at 5.87 Å and half at 6.03 Å", "energy_meV_per_magnetic_atom": -14.5}, {"order": "spins opposed in 2/3 of the Cm–Cm pairs at 5.87 Å and 2/3 at 6.03 Å", "energy_meV_per_magnetic_atom": -14.4}, {"order": "spins opposed in none of the Cm–Cm pairs at 5.87 Å and all at 6.03 Å", "energy_meV_per_magnetic_atom": -0.8}, {"order": "parallel spins", "energy_meV_per_magnetic_atom": 0}]}, "structure": {"cell": {"a": 5.866, "c": 10}, "sites": [["Sr", "2b", 0, 0, 0], ["Cm", "2c", "1/3", "2/3", 0.25], ["At", "2d", "2/3", "1/3", 0.25], ["O", "12i", 0.0424, 0.3883, 0.6387]], "relaxed_in": "r²SCAN", "starting_structure": "a guess, made by putting other elements into another crystal's structure, with its cell estimated from like compounds, by learned potentials and a fit to DFT's volumes"}, "ground_state": {"method": "r²SCAN", "program": "dft", "energy_above_hull_meV_per_atom": 115}, "notes_on_the_results": {"notes": ["By their coarse meshes of k-points, the list's energies can be several meV off.", "Spins are opposed in 2/3 of the Cm–Cm pairs at 5.87 Å and in 1/3 at 6.04 Å. The spins form (100) layers 1.7 to 3.4 Å apart, two up and two down.", "This is the lowest state found from six collinear starts. The list's distances and energies, per Cm, are from rougher runs with fewer k-points, on the structure relaxed from parallel spins. With the two compared states relaxed and with the full k-points, this state lies 15.3 meV per Cm below parallel spins. The list leaves out further states, from −0.4 up."]}}